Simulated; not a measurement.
{"formula": "CuAs2O6", "space_group": "C2/m", "property": "phonon spectrum", "method": {"name": "harmonic phonons by finite displacements in r²SCAN", "program": "The DFT code for the forces and phonopy 4.13 for the dynamical matrices, with our own scripts for the force constants, their interpolation and the sums", "known_error": "In our tests of r²SCAN on magnetic insulators, mostly with a U, the highest optical frequency at Γ, without any longitudinal shift, was typically 1% from the measured one and at worst 35% (17 crystals), and the entropy, which lacks the spins' part, up to 22% too low (4). Those tests had phonopy's usual interpolation, and not this one, which hasn't been tested against measurement. It's least sure for the softest sound waves, which it can make too stiff or too soft, and so for the displacements, above all in layers, chains or molecules."}, "notes": ["The force constants are from frozen waves at 6 distinct wavevectors, on a superlattice that is at least 9 Å across. One further wave was calculated apart, and the interpolation doesn't use it.", "The LO–TO splitting is from Born charges and ε∞ found by perturbation theory with PBEsol+U, on the crystal as relaxed in PBEsol+U, with a U of 7 eV on Cu, so the longitudinal modes and the highest frequency are less sure than the rest.", "On a superlattice under 10 Å across the displacements may be off by 5% or more, since it has few of the long waves on which they rest.", "The sums over the modes are given whether or not the crystal survives to each temperature, and leave out anharmonicity, thermal expansion and the spins' part.", "An instability between the calculated wavevectors could be missed, as could a weak one to a uniform strain.", "The Debye temperature is that of a Debye spectrum with the same mean frequency, and can lie far from the usual one, which rests on the sound waves.", "Wavevectors q are in the reciprocal axes of the conventional cell. After ≡ comes the shortest equivalent one.", "The remaining notes are on the crystal's structure and ground state.", "r²SCAN can choose the wrong magnetic order, or give one to a crystal that really has none."], "caution": "The crystal's structure or ground state is in some doubt; see the notes after the results.", "values": {"has_imaginary_modes": false, "highest_frequency_cm-1": 779, "optical_frequencies_at_gamma_cm-1": [126, 186, 210, 220, 310, 317, 353, 368, 379, 404, 419, 440, 527, 540, 549, 557, 608, 611, 627, 643, 715, 717, 728, 764], "frequencies_at_zone_boundary_cm-1": {"q = (0, 0, 1/2)": [20, 71, 124, 175, 177, 196, 228, 268, 296, 359, 380, 392, 408, 413, 424, 490, 535, 545, 579, 581, 609, 649, 703, 716, 750, 759, 761], "q = (1, 0, 0) ≡ (0, 1, 0)": [104, 110, 131, 145, 174, 184, 278, 282, 308, 312, 356, 370, 386, 421, 466, 499, 514, 559, 629, 634, 636, 640, 691, 722, 734, 741, 763], "q = (1/2, 1/2, 1/2)": [105, 128, 144, 172, 185, 219, 261, 283, 294, 328, 347, 363, 365, 438, 487, 534, 537, 565, 580, 615, 645, 657, 684, 690, 722, 743, 764], "q = (1/2, 1/2, 0)": [110, 125, 139, 150, 179, 209, 274, 280, 306, 310, 343, 379, 392, 432, 453, 519, 554, 576, 591, 613, 636, 650, 686, 724, 728, 739, 764], "q = (1, 0, 1/2) ≡ (0, 1, 1/2)": [118, 129, 141, 178, 197, 228, 256, 286, 288, 343, 348, 353, 354, 446, 472, 527, 527, 589, 602, 618, 643, 656, 672, 692, 723, 744, 762]}, "dispersion_cm-1": {"(ζ, 0, 0)": {"ζ = 0": [0, 0, 0, 129, 186, 212, 220, 310, 317, 353, 379, 404, 419, 426, 440, 527, 549, 557, 608, 608, 627, 643, 715, 717, 722, 728, 764], "ζ = 1/2*": [100, 136, 137, 165, 193, 204, 232, 286, 292, 336, 357, 391, 391, 411, 462, 507, 549, 577, 591, 613, 634, 666, 699, 707, 728, 735, 767], "ζ = 1": [104, 110, 131, 145, 174, 184, 278, 282, 308, 312, 356, 370, 386, 421, 466, 499, 514, 559, 629, 634, 636, 640, 691, 722, 734, 741, 763]}, "(0, ζ, 0)": {"ζ = 0": [0, 0, 0, 126, 186, 210, 226, 310, 317, 353, 368, 404, 415, 419, 440, 527, 540, 557, 608, 611, 627, 643, 706, 717, 728, 742, 764], "ζ = 1/2*": [46, 82, 124, 165, 177, 204, 205, 299, 317, 319, 377, 396, 406, 412, 452, 518, 554, 557, 576, 620, 631, 651, 710, 717, 728, 740, 766], "ζ = 1": [104, 110, 131, 145, 174, 184, 278, 282, 308, 312, 356, 370, 386, 421, 466, 499, 514, 559, 629, 634, 636, 640, 691, 722, 734, 741, 763]}, "(0, 0, ζ)": {"ζ = 0": [0, 0, 0, 137, 186, 220, 241, 310, 317, 354, 368, 379, 404, 419, 440, 527, 549, 550, 557, 608, 624, 627, 715, 717, 728, 748, 764], "ζ = 1/4*": [13, 46, 112, 133, 191, 201, 240, 290, 303, 355, 380, 383, 406, 417, 433, 521, 533, 546, 571, 586, 617, 638, 710, 722, 737, 752, 764], "ζ = 1/2": [20, 71, 124, 175, 177, 196, 228, 268, 296, 359, 380, 392, 408, 413, 424, 490, 535, 545, 579, 581, 609, 649, 703, 716, 750, 759, 761]}}, "density_of_states": {"bin_width_cm-1": 40, "percent_of_modes": [0, 1, 5, 6, 7, 5, 3, 6, 6, 8, 5, 3, 2, 6, 7, 6, 5, 7, 8, 3]}, "mean_frequency_cm-1": 438, "mean_frequency_by_element_cm-1": {"Cu": 175, "As": 318, "O": 521}, "debye_temperature_of_the_mean_frequency_K": 840, "widest_gap_cm-1": 0, "zero_point_energy_meV_per_atom": 81.4, "vibrational_free_energy_meV_per_atom": {"50 K": 81, "100 K": 80, "200 K": 74, "298 K": 62, "600 K": -8, "1000 K": -155}, "vibrational_entropy_J_per_K_mol_atoms": {"50 K": 0.7, "100 K": 3.0, "200 K": 9.0, "298 K": 15.0, "600 K": 29.0, "1000 K": 40.9}, "isochoric_heat_capacity_J_per_K_mol_atoms": {"50 K": 1.7, "100 K": 5.5, "200 K": 12.5, "298 K": 17.1, "600 K": 22.4, "1000 K": 24.0}, "isochoric_specific_heat_at_298_K_J_per_g_K": 0.497, "mean_on_site_force_constant_N_per_m": {"Cu": 136, "As": 589, "O": 286}, "rms_displacement_along_one_axis_at_298_K_Å": {"Cu": 0.078, "As": 0.06, "O": 0.072}, "rms_displacement_along_one_axis_at_0_K_Å": {"Cu": 0.042, "As": 0.032, "O": 0.05}, "rms_displacement_by_axis_at_298_K_Å": {"Cu": {"a": 0.088, "b": 0.067, "c": 0.08}, "As": {"a": 0.053, "b": 0.057, "c": 0.067}, "O": {"a": 0.068, "b": 0.071, "c": 0.075}}}, "structure": {"cell": {"a": 4.89, "b": 8.124, "c": 4.526, "beta": 96.08}, "sites": [["Cu", "2a", 0, 0, 0], ["As", "4h", 0, 0.334, 0.5], ["O", "4i", 0.3878, 0, 0.7229], ["O", "8j", 0.1623, 0.1807, 0.2749]], "relaxed_in": "r²SCAN", "starting_structure": "a calculated one, made by putting other elements into a structure from the Materials Project or the Crystallography Open Database and relaxing it with the learned potential PET-OMat"}, "ground_state": {"method": "r²SCAN", "program": "dft", "energy_above_hull_meV_per_atom": 0, "magnetic_order": "antiferromagnetic"}, "notes_on_the_results": {"notes": ["For the interpolation, each force constant, apart from the dipoles' part, which is summed by Ewald's method, is shared among its pair's periodic images, with weights that fall as the seventh power of their distance, and the shares are then adjusted to meet Born and Huang's conditions of rotational invariance and zero stress. That leaves the modes at the superlattice's own wavevectors as they were calculated.", "Calculated apart, the lowest mode is 18 cm⁻¹ at q = (0, 1/4, 0), where the interpolation gives 14.", "The optical frequencies at Γ are without the shift of the longitudinal modes, which takes none above the highest.", "The zone's boundary is listed only where a wave doubles the cell. The softest mode there has 59% of its kinetic energy on As and 41% on O, and moves the atoms mostly along b.", "The spectrum has no gap wider than 6 cm⁻¹.", "The forces are those of its calculated antiferromagnetic order at 0 K.", "The dispersion's lines are in the reciprocal axes of the conventional cell, and run from Γ up to the wave that doubles the primitive cell. A point with * is interpolated, which is least sure for the lowest branches, and can make a real mode imaginary, or an imaginary one real. At ζ = 0 the longitudinal modes have their shift for that direction. On a superlattice under 10 Å across, a low mode with * can be off by half or more, as one was in our test of HfVGe.", "The remaining notes are on the crystal's structure and ground state.", "The crystal's relaxation began in space group P-31m with 9 atoms in the primitive cell, and didn't keep that symmetry.", "Learned potentials relaxed some other structures of this formula and put them higher, and DFT didn't calculate them, so one may still be lower.", "Against the structure on which the magnetic orders were first compared, the lowest one's relaxation strains the crystal by up to 6.8% and shifts atoms by up to 0.12 Å.", "Without a U, the gap in r²SCAN of a compound with moments on an open d shell can be several times too narrow."]}, "run_times": {"this_property": ["r²SCAN single point, 83 runs (spin-polarised): from 18 s (18 atoms, 320 k-points) to 4.7 min (72 atoms, 80 k-points) on 16 vCPUs (AMD EPYC), summing to 1.7 h.", "PBEsol+U single point, 5 runs (18 atoms, spin-polarised): from 6 s (36 k-points, light settings) to 41 s (224 k-points) on 4 vCPUs (Intel Xeon), summing to 81 s.", "PBEsol+U search for the lowest filling of the orbitals, 2 runs (18 atoms, spin-polarised, light settings): 2 s (18 k-points) and 30 s (20 k-points) on 4 vCPUs (AMD EPYC 9R45).", "PBEsol+U relaxation (18 atoms, 60 k-points, spin-polarised, 7 steps): 43 s on 4 vCPUs (Intel Xeon Platinum 8259CL).", "PBEsol+U single point with band energies, 2 runs (18 atoms, 224 k-points, spin-polarised): 37 s (bands at 129 k-points) and 75 s (bands at 35 k-points) on 4 vCPUs (Intel Xeon).", "PBEsol+U DFPT permittivity and Born charges with their ground state (18 atoms, 90 k-points, 480-point k-mesh for the field's response in a reduced basis, spin-polarised): 2.6 min on one H100 GPU.", "phonopy, phonon spectrum and thermal properties from given force constants (9 atoms): 4 s on 4 vCPUs (AMD EPYC).", "phonopy, phonon spectrum and thermal properties from given force constants (9 atoms): 21 s on 1 vCPU (Intel Xeon).", "phonopy, phonon density of states from given force constants (9 atoms): 9 s on 1 vCPU (Intel Xeon).", "phonopy, phonon dispersion from given force constants (9 atoms): 1 s on 1 vCPU (Intel Xeon).", "Together these used 27 vCPU-hours and 2.6 min of an H100."]}}